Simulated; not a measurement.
{"formula": "Ir2CoGa", "space_group": "Fm-3m", "property": "band gap", "method": {"name": "HSE06, without phonons or spin–orbit coupling", "program": "dft", "known_error": "In our tests HSE06 closed several narrow gaps, of up to 0.3 eV, and an optical one of 0.75 eV. A zero can also be false where the real crystal has a lower symmetry."}, "notes": ["The remaining notes are on the crystal's structure and ground state.", "r²SCAN puts the magnetic metals Cr, Fe and Co too low in energy beside many of their compounds, so one that has been made can seem unstable, most of all where that element is among its competing phases.", "r²SCAN can give a metal moments that are too large, or that the real one lacks, and can choose the wrong order."], "values": {"band_gap_eV": 0.0}, "structure": {"cell": {"a": 5.974}, "sites": [["Ir", "8c", 0.25, 0.25, 0.25], ["Co", "4a", 0, 0, 0], ["Ga", "4b", 0.5, 0.5, 0.5]], "relaxed_in": "r²SCAN", "starting_structure": "a calculated one from the Alexandria database"}, "ground_state": {"method": "r²SCAN", "program": "dft", "energy_above_hull_meV_per_atom": 33, "band_gap_eV": 0.0, "band_gap_with_spin_orbit_eV": 0.0, "magnetic_order": "ferromagnetic"}, "notes_on_the_results": {"notes": ["Neither spin has a gap at the Fermi level in HSE06."]}, "run_times": {"this_property": ["HSE06 single point with band energies (4 atoms, 7×7×7 k-mesh, bands at 7 k-points, spin-polarised): 21 s on 16 vCPUs (AMD EPYC).", "HSE06 single point (4 atoms, 7×7×7 k-mesh, spin-polarised): 12 s on 16 vCPUs (AMD EPYC).", "Together these used 8.8 vCPU-minutes."]}}